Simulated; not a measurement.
{"formula": "AuGeTe2", "space_group": "Pmm2", "property": "Mössbauer parameters", "of": {"nucleus": "197Au"}, "method": {"name": "r²SCAN+rVV10", "program": "dft", "known_error": "Those of linear gold(I) were 11 to 38% too small, and those of square-planar gold(III) up to 1.9 mm/s off, most of all where the measured one is near zero."}, "notes": ["Spin–orbit coupling is left out, which can move the gradients at and beside Au and Te. In our tests it moved some heavy elements' by next to nothing, and Bi's in Bi₂Se₃ by over half."], "values": {"sites": {"Au": {"isomer_shift_mm_per_s": null, "quadrupole_splitting_mm_per_s": 0.07}}}, "structure": {"cell": {"a": 4.099, "b": 5.783, "c": 4.133}, "sites": [["Au", "1a", 0, 0, 0], ["Ge", "1d", 0.5, 0.5, 0.4767], ["Te", "1b", 0, 0.5, 0.0135], ["Te", "1c", 0.5, 0, 0.5019]], "relaxed_in": "r²SCAN+rVV10", "starting_structure": "a calculated one from the Alexandria database"}, "ground_state": {"method": "r²SCAN+rVV10", "program": "dft", "energy_above_hull_meV_per_atom": 61, "magnetic_order": "none"}, "notes_on_the_results": {"notes": ["The parameters are for atoms at rest. Velocities are for the γ ray of 77.3 keV. The splitting has the sign of eQVzz, for the ground level's tabulated quadrupole moment Q of +547 mb (Stone, IAEA, INDC(NDS)-0833, 2021).", "At Au the isomer shift comes out as +1.02 mm/s.", "At Au, a coarser mesh of k-points changes the quadrupole splitting by 0.05 mm/s.", "So its gradient, in 10²¹ V/m², isn't given as a value: Vzz = +0.60 along b (towards a neighbouring Te) and η = 0.81.", "By Löwdin's projections in the DFT code, Au's d orbitals hold 9.67 electrons, and dxy + dx²−y² − (dxz + dyz)/2 − dz² is +0.01, with z along the axis of Vzz. These counts move charge from anions to cations, so they compare only between sites with like neighbours, and to about 0.03 electron. A positive imbalance makes Vzz more positive, but uneven p orbitals, which aren't counted, often outweigh it.", "The isomer shift is against a source in Pt, from the density at the nucleus by a straight line that is fitted to the measured shifts of 12 sites. It misses those by nearly a fifth of their range, so the shift isn't given as a value."]}, "run_times": {"this_property": ["r²SCAN+rVV10 single point with electric field gradients (4 atoms, 10,108 k-points): 4.7 min on 4 vCPUs (Intel Xeon).", "r²SCAN+rVV10 single point with electric field gradients on a coarser k-mesh as a check (4 atoms, 3,920 k-points): 2.9 min on 4 vCPUs (Intel Xeon).", "r²SCAN+rVV10 single point (4 atoms, 2,112 k-points): 14 s on 16 vCPUs (AMD EPYC).", "Together these used 34 vCPU-minutes."]}}